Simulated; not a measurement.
{"formula": "ZnTe", "space_group": "P6_3mc", "property": "point defect", "of": {"defect": "Li on Zn's site", "site": ["Zn", "2b", "1/3", "2/3", 0.3752]}, "method": {"name": "DD-RSH-CAM supercell at one k-point, with the atoms held where r²SCAN+rVV10 left them after a search in PBEsol, and corrected for its size", "program": "VASP 6.6.1, with our DFT code for the band gap and the permittivities, and pydefect 0.10.1 for the correction", "known_error": "Four deep acceptors' levels were 0.4 to 1.2 eV deeper than measured."}, "notes": ["Only the nearest neighbours are listed, so longer bonds may be left out.", "The remaining notes are on the crystal's structure and ground state.", "A crystal with this formula and space group has been made, but this one began from another, predicted structure, and needn't have the same arrangement of atoms.", "The gap in r²SCAN+rVV10 is typically 20 to 30% too narrow, by our tests.", "With spin–orbit coupling a gap in r²SCAN+rVV10 is usually too narrow, so it needn't be nearer the real one than the gap without."], "caution": "Some of these results are doubtful; see the notes after them.", "structure": {"cell": {"a": 4.297, "c": 28.127}, "sites": [["Zn", "2a", 0, 0, 0], ["Zn", "2b", "1/3", "2/3", 0.1248], ["Zn", "2b", "1/3", "2/3", 0.3752], ["Zn", "2b", "1/3", "2/3", 0.7499], ["Te", "2a", 0, 0, 0.0936], ["Te", "2b", "1/3", "2/3", 0.2184], ["Te", "2b", "1/3", "2/3", 0.4687], ["Te", "2b", "1/3", "2/3", 0.8438]], "relaxed_in": "r²SCAN+rVV10", "starting_structure": "a guess, made by putting other elements into another crystal's structure, and relaxing or resizing it with learned potentials"}, "values": {"host_band_gap_eV": 2.81, "stable_charges": [0, -1], "transition_levels": [{"charges": "0/-1", "above_valence_band_eV": null, "below_conduction_band_eV": null}]}, "ground_state": {"method": "r²SCAN+rVV10", "program": "our DFT code", "energy_above_hull_meV_per_atom": 0, "magnetic_order": "none"}, "notes_on_the_results": {"notes": ["Charges from +1 to −1 were calculated, in a supercell of 112 atoms whose images lie 11.4 Å apart. There, at one mean-value k-point, away from Γ, VASP relaxed ten defect structures with PBEsol, and then, with r²SCAN+rVV10, the best at each charge that the defect held. A relaxation stops, often at its first step in the second functional, once it is predicted to gain under 4 meV more in the first or 8 meV in the second, and that gain is counted. One that runs out of steps may have up to 50 meV left. The size correction (after Kumagai and Oba) uses a static permittivity of 10.2 to 10.3 by axis. Of three sites it is on the one that is lowest at a charge of −1, by 0.00 and 0.01 eV in PBEsol. Its other charges were started only there, and on another site its levels may differ. Of the four sites that Zn has, only three were calculated.", "VASP then ran DD-RSH-CAM on three of the defect's structures and on the perfect cell, with the atoms held. Those are the states that were stable in r²SCAN or might become so, and the hybrid hasn't tested any other charge. The valence-band top is the perfect cell's highest level, moved by r²SCAN's step from its k-point to the true top, and the gap of 2.8 eV is DD-RSH-CAM's by our DFT code. These values leave out spin–orbit coupling, which narrows the ground state's gap by 0.27 eV. DD-RSH-CAM's share of exact exchange falls from 100% at short range to 13% at long range, which is the inverse of the crystal's electronic permittivity, and is half way between at 0.4 Å.", "A carrier that is widely spread in r²SCAN isn't shown to be localised in the hybrid. In so small a cell its exchange with itself and the size correction then make its level too deep, so that isn't settled. In our tests such acceptors came out 0.15 to 0.35 eV deeper than measured.", "As the Fermi level rises through the gap, the defect's charge goes from 0 to −1. (0/−1) isn't settled, and came out 0.31 eV above the valence-band top and 2.51 eV below the conduction-band bottom. No positive state was found to be stable in the gap (though the crossing (+1/0) lies only 0.05 eV inside the valence band).", "Counting from the valence-band top, the study from r²SCAN+rVV10's energies, in HSE06's gap of 2.3 eV, has (0/−1) shallow, about 0.081 eV from the valence-band top by a hydrogen-like model.", "At a charge of −1, it has 4 Te at 2.66 Å, where Zn had 4 Te at 2.63 Å. At a charge of 0, with one unpaired electron and 60% of the atoms' spin on seven Te, it has 4 Te at 2.65 to 2.68 Å, where Zn had 4 Te at 2.63 Å.", "Another form of this crystal is 1 meV per atom lower, so this one may be unstable to a distortion that this supercell can't hold."]}, "run_times": {"this_property": ["Our DFT code, r²SCAN DFPT permittivity and Born charges with their ground state (16 atoms, 49 k-points, 200-point k-mesh for the density and further k-points of its own for the field's response): 2.0 min on 16 vCPUs (AMD EPYC).", "Our DFT code, RPA@r²SCAN dielectric matrix at one q-point with its ground state (16 atoms, 4 k-points, 1,876 empty bands, 150 eV screening cutoff): 1.9 min on 16 vCPUs (Intel Xeon).", "Our DFT code, DD-RSH-CAM single point (16 atoms, 27 k-points): 1.7 min on 16 vCPUs (Intel Xeon).", "Our DFT code, DD-RSH-CAM's screened stand-in single point with band energies (16 atoms, 27 k-points, bands at 1 k-point): 3.0 min on 16 vCPUs (Intel Xeon).", "Our DFT code, r²SCAN single point, 2 runs (16 atoms): 14 s (27 k-points) and 42 s (162 k-points) on 4 vCPUs (AMD EPYC).", "Our DFT code, r²SCAN single point with band energies (16 atoms, 27 k-points, bands at 32 k-points): 18 s on 16 vCPUs (AMD EPYC).", "Our DFT code, r²SCAN single point with band energies (16 atoms, 27 k-points, bands at 3 k-points): 12 s on 4 vCPUs (AMD EPYC).", "Our DFT code, HSE06 single point with band energies (16 atoms, 27 k-points, bands at 1 k-point): 2.3 min on 16 vCPUs (Intel Xeon).", "Our DFT code, r²SCAN single point with band energies (16 atoms, 49 k-points, bands at 4 k-points): 15 s on 4 vCPUs (Intel Xeon).", "Our DFT code, r²SCAN DFPT Γ-point phonons, permittivity and Born charges with their ground state (16 atoms, 49 k-points, 200-point k-mesh for the density and further k-points of its own for the field's response): 2.6 min on 16 vCPUs (Intel Xeon).", "pydefect, finite-size charge corrections, 13 runs: 2 to 4 s each on 4 vCPUs (AMD EPYC), summing to 39 s.", "Its runs, timed or not, include those on the perfect crystal, and the semilocal search for the defect's structures."]}}